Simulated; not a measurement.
{"formula": "CuMn3O8", "space_group": "R-3m", "property": "orbital make-up of the electronic states", "method": {"name": "r²SCAN+U (U = 3 eV on Cu and 1.7 eV on Mn), with Löwdin's projections of the states", "program": "our DFT code", "known_error": "In our tests on eleven compounds of Cr to Ni, VASP's U, which acts on other orbitals than our DFT code's, gave the d states 1 to 9 points more of the valence edge, in one made the lowest empty state another band's, and moved the d states' centre up by up to 0.4 eV and the anion's p down by up to 0.6 in the five where those were compared, while another choice of orbitals often changes a share by 10 to 60% of itself."}, "notes": ["Our DFT code projects the states on free atoms' orbitals, made orthogonal by Löwdin's method, and our own script averages over energy, so counts and shares are approximate.", "A shell's centre is the mean energy of the middle 80% of its filled states, over all its element's atoms, and its marks are the means around their 10% and 90% points. Its count includes its share of the bonds, so a formally empty shell has one too.", "What a shell has below the lowest energy that is counted, as in the 2s bands of N, O and F, is left out, so its count can be short.", "Energies are from the Fermi level, and states are counted down to −12 eV. A shell may have gaps between its marks, so its centre is a mean and needn't be a level. Weight in a distant band can pull a mark far out, and the centre too.", "The U lowers the filled states of the shell that it acts on and raises the empty ones, so these figures depend on its size.", "Densities of states are of both spins, and are converged to about 5%, except beside narrow peaks and in dips. Those at the Fermi level are averaged over about 0.1 eV, so beside a steep edge they take in its tail.", "The rest of the states lies in shells that aren't named, such as most elements' outer s, or in no orbital, as between the atoms. Most metals' empty p shells aren't projected on, so their neighbours' counts and shares take in part of that weight.", "The remaining notes are on the crystal's structure and ground state.", "r²SCAN+U can choose the wrong magnetic order, or give one to a crystal that really has none."], "caution": "The crystal's structure or ground state is in some doubt; see the notes after the results.", "values": {"filled_shells": {"Cu 3d": {"electrons_per_atom": 8.9, "centre_eV": -4.89, "lower_mark_eV": -6.2, "upper_mark_eV": -2.4}, "Mn 3d": {"electrons_per_atom": 4.8, "centre_eV": -3.91, "lower_mark_eV": -6.0, "upper_mark_eV": -1.4}, "O 2p": {"electrons_per_atom": 4.8, "centre_eV": -2.94, "lower_mark_eV": -5.6, "upper_mark_eV": -0.8}}, "states_at_the_fermi_level_per_eV_per_atom": 0.031, "mean_states_per_eV_per_atom_in_ranges_from_the_fermi_level": {"−1.5 to 0 eV": 0.7, "−0.3 to 0 eV": 0.1, "0 to 0.3 eV": 0.056, "0 to 1.5 eV": 0.17}, "shares_at_the_fermi_level_percent": {"O 2p": 77, "Cu 3d": 18, "Mn 3d": 4, "the rest": 2}, "states_at_the_fermi_level_per_eV_per_atom_of_its_element": {"Cu 3d": 0.067, "Mn 3d": 0.005, "O 2p": 0.036}}, "structure": {"cell": {"a": 5.685, "c": 14.115}, "sites": [["Cu", "3a", 0, 0, 0], ["Mn", "9d", 0.5, 0, 0.5], ["O", "6c", 0, 0, 0.2356], ["O", "18h", 0.1491, 0.8509, 0.0904]], "relaxed_in": "r²SCAN+U (U = 3 eV on Cu and 1.7 eV on Mn)", "starting_structure": "a calculated one from the Alexandria database"}, "ground_state": {"method": "r²SCAN+U", "program": "our DFT code", "energy_above_hull_meV_per_atom": 176, "magnetic_order": "antiferromagnetic"}, "notes_on_the_results": {"notes": ["Within 1.5 eV of the Fermi level the density of states, per eV and atom and averaged over about 0.1 eV, is highest (1.09) at −1.25 eV. Within 1.5 eV of the Fermi level it is lowest (0.015) at the upper end of that range.", "The remaining notes are on the crystal's structure and ground state.", "Another structure of this formula, one from the Materials Project in space group R-3m too but with its atoms arranged differently, lies 6 meV per atom below the crystal.", "In its magnetic order, a distortion strains the crystal by up to 1.2% and shifts atoms by up to 0.05 Å, which is averaged out in the structure that is given.", "The electrons with a U may settle in several states, and this is the lowest that a search found in this cell.", "The crystal comes out as a metal with its U, which suits insulators: a U favours moments, and an order of charges or orbitals that would open a gap can be missed."]}, "run_times": {"this_property": ["Our DFT code, r²SCAN+U single point with density of states (24 atoms, 256 k-points, 1,372-point k-mesh for the density of states, spin-polarised): 6.0 min on 16 vCPUs (AMD EPYC)."]}}